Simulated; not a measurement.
{"formula": "HfZr3Sb2", "space_group": "P-4m2", "property": "orbital make-up of the electronic states", "method": {"name": "r²SCAN, with Löwdin's projections of the states", "program": "our DFT code", "known_error": "In our tests on 61 crystals, our DFT code and VASP agreed within 0.05 eV on a centre and 1 point on a share nine times in ten, but another choice of orbitals often changes a share by 10 to 60% of itself, and typically moves a centre by 0.1 eV, or by 0.3 for an early metal's d and 0.7 for a metal's p."}, "notes": ["Our DFT code projects the states on free atoms' orbitals, made orthogonal by Löwdin's method, and our own script averages over energy, so counts and shares are approximate.", "A shell's centre is the mean energy of the middle 80% of its filled states, over all its element's atoms, and its marks are the means around their 10% and 90% points. Its count includes its share of the bonds, so a formally empty shell has one too.", "Energies are from the Fermi level, and states are counted down to −17 eV. A shell may have gaps between its marks, so its centre is a mean and needn't be a level. Weight in a distant band can pull a mark far out, and the centre too.", "Densities of states are of both spins, and are converged to about 5%, except beside narrow peaks and in dips. Those at the Fermi level are averaged over about 0.1 eV, so beside a steep edge they take in its tail.", "The rest of the states lies in shells that aren't named, such as most elements' outer s, or in no orbital, as between the atoms. Most metals' empty p shells aren't projected on, so their neighbours' counts and shares take in part of that weight.", "These states are calculated without spin–orbit coupling, which would split Hf 5d and Sb 5p."], "structure": {"cell": {"a": 4.086, "c": 8.079}, "sites": [["Hf", "1a", 0, 0, 0], ["Zr", "1b", 0.5, 0.5, 0], ["Zr", "2g", 0, 0.5, 0.3649], ["Sb", "2g", 0, 0.5, 0.7293]], "relaxed_in": "r²SCAN", "starting_structure": "a calculated one from the Alexandria database"}, "values": {"filled_shells": {"Hf 5d": {"electrons_per_atom": 3.2, "centre_eV": -1.85, "lower_mark_eV": -5.5, "upper_mark_eV": -0.4}, "Zr 4d": {"electrons_per_atom": 3.2, "centre_eV": -1.95, "lower_mark_eV": -5.4, "upper_mark_eV": -0.4}, "Sb 5s": {"electrons_per_atom": 1.4, "centre_eV": -10.48, "lower_mark_eV": -11.1, "upper_mark_eV": -9.1}, "Sb 5p": {"electrons_per_atom": 3.6, "centre_eV": -3.89, "lower_mark_eV": -5.3, "upper_mark_eV": -2.3}}, "states_at_the_fermi_level_per_eV_per_atom": 0.59, "mean_states_per_eV_per_atom_in_ranges_from_the_fermi_level": {"−1.5 to 0 eV": 0.81, "−0.3 to 0 eV": 0.66, "0 to 0.3 eV": 0.6, "0 to 1.5 eV": 0.67}, "shares_at_the_fermi_level_percent": {"Zr 4d": 70, "Hf 5d": 20, "Sb 5p": 4, "the rest": 5}, "states_at_the_fermi_level_per_eV_per_atom_of_its_element": {"Hf 5d": 0.73, "Zr 4d": 0.83, "Sb 5s": 0.009, "Sb 5p": 0.072}}, "ground_state": {"method": "r²SCAN", "program": "our DFT code", "energy_above_hull_meV_per_atom": 14, "magnetic_order": "none"}, "notes_on_the_results": {"notes": ["Within 1.5 eV of the Fermi level the density of states, per eV and atom and averaged over about 0.1 eV, is highest (1.61) at the lower end of that range. Within 1.5 eV of the Fermi level it is lowest (0.49) at +0.80 eV."]}, "run_times": {"this_property": ["Our DFT code, r²SCAN single point with density of states (6 atoms, 405 k-points, 2,048-point k-mesh for the density of states): 66 s on 4 vCPUs (AMD EPYC)."]}}